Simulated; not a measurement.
{"formula": "BaAu2Zn", "space_group": "Pnma", "property": "orbital make-up of the electronic states", "method": {"name": "r²SCAN, with Löwdin's projections of the states", "program": "our DFT code", "known_error": "In our tests on 61 crystals, our DFT code and VASP agreed within 0.05 eV on a centre and 1 point on a share nine times in ten, but another choice of orbitals often changes a share by 10 to 60% of itself, and typically moves a centre by 0.1 eV, or by 0.3 for an early metal's d and 0.7 for a metal's p."}, "notes": ["Our DFT code projects the states on free atoms' orbitals, made orthogonal by Löwdin's method, and our own script averages over energy, so counts and shares are approximate.", "A shell's centre is the mean energy of the middle 80% of its filled states, over all its element's atoms, and its marks are the means around their 10% and 90% points. Its count includes its share of the bonds, so a formally empty shell has one too.", "In our tests against measurement (in arXiv:1505.05245 and arXiv:2007.11150), r²SCAN put the d states of Zn and Cd 1.6 to 3.2 eV too high.", "Energies are from the Fermi level, and states are counted down to −12 eV, or −17 for Ba 5p and Zn 3d. A shell may have gaps between its marks, so its centre is a mean and needn't be a level. Weight in a distant band can pull a mark far out, and the centre too.", "Densities of states are of both spins, and are converged to about 5%, except beside narrow peaks and in dips. Those at the Fermi level are averaged over about 0.1 eV, so beside a steep edge they take in its tail.", "The empty d shell of Ba is projected on for the shares, and not for the counts.", "The d shell of Ba is wide enough to take in part of the neighbours' states, so its weight at the Fermi level can be too high.", "These states are calculated without spin–orbit coupling, which would split Au 5d and Ba 5p."], "caution": "Some of these results are doubtful; see the notes after them.", "structure": {"cell": {"a": 8.159, "b": 7.271, "c": 6.405}, "sites": [["Ba", "4c", 0.027, 0.25, 0.1412], ["Au", "8d", 0.1687, 0.0576, 0.5801], ["Zn", "4c", 0.361, 0.25, 0.8522]], "relaxed_in": "r²SCAN", "starting_structure": "a calculated one from the Alexandria database"}, "values": {"filled_shells": {"Ba 5p": {"electrons_per_atom": 6.0, "centre_eV": -13.98, "lower_mark_eV": -14.2, "upper_mark_eV": -13.5}, "Au 5d": {"electrons_per_atom": 9.8, "centre_eV": -4.63, "lower_mark_eV": -5.8, "upper_mark_eV": -3.7}, "Zn 3d": {"electrons_per_atom": 10.0, "centre_eV": -7.55, "lower_mark_eV": -7.7, "upper_mark_eV": -7.0}}, "states_at_the_fermi_level_per_eV_per_atom": 0.43, "mean_states_per_eV_per_atom_in_ranges_from_the_fermi_level": {"−1.5 to 0 eV": 0.29, "−0.3 to 0 eV": 0.36, "0 to 0.3 eV": 0.43, "0 to 1.5 eV": 0.49}, "shares_at_the_fermi_level_percent": {"Ba 5d": 36, "Au 5d": 5, "the rest": 58}, "states_at_the_fermi_level_per_eV_per_atom_of_its_element": {"Ba 5d": 0.62, "Au 5d": 0.047, "Zn 3d": 0.006}}, "ground_state": {"method": "r²SCAN", "program": "our DFT code", "energy_above_hull_meV_per_atom": 67, "magnetic_order": "none"}, "notes_on_the_results": {"notes": ["Within 1.5 eV of the Fermi level the density of states, per eV and atom and averaged over about 0.1 eV, is highest (0.65) at +1.40 eV. Within 1.5 eV of the Fermi level it is lowest (0.25) at −1.20 eV.", "The rest of the states lies in shells that aren't named, such as most elements' outer s, or in no orbital, as between the atoms. At the Fermi level it is so large that the named shells are a poor description. Most metals' empty p shells aren't projected on, so their neighbours' counts and shares take in part of that weight."]}, "run_times": {"this_property": ["Our DFT code, r²SCAN single point with density of states, 2 runs (16 atoms, 150 k-points, 720-point k-mesh for the density of states): 42 to 73 s each on 16 vCPUs.", "Of these, the runs added for the analysis of the shells (methods run: r²SCAN) used 19 vCPU-minutes.", "Of these, the runs added for the analysis of the Fermi level (methods run: r²SCAN) used 11 vCPU-minutes.", "A calculation may also rest on runs that weren't added for it."]}}